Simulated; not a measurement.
{"formula": "C11H12Cl2", "space_group": "P-1", "property": "relaxed structure and formation energy", "method": {"name": "r²SCAN+rVV10", "program": "dft", "known_error": "On molecular and organic crystals with hydrogen in our tests, none with a Hubbard U, it put 14 formation energies 0.1 eV per atom below their measured enthalpies, and made volumes 5% too small, on average. Its competing phases and elements may have used any of our builds. Put on one zero, their energies agreed within 0.13 meV per atom in nine of ten, but about one magnetic run in fifty ended in another state."}, "notes": ["The hull is built from a list of measured and predicted phases of these elements, in the same method. Most of those were relaxed by a learned potential and then loosely by DFT, which in a few left the potential's cell as it was.", "The formation energy leaves out zero-point energy, which matters with so much hydrogen.", "The cohesive energy is relative to free atoms, and not to free molecules.", "An organic compound can lie far above the hull and still keep, since its bonds change only over high barriers.", "The groups are judged by their atoms' distances, and leave out bonds to metals.", "A label such as C1 counts that element's sites, in the structure's order.", "The formation energy is relative to graphite, H₂ molecules and Cl₂ molecules.", "Our list of phases has no other structure of this formula, so none was compared.", "In a crystal of molecules, the gap in r²SCAN+rVV10 was typically 35 to 45% narrower than by G₀W₀ in our tests."], "values": {"formation_energy_eV_per_atom": -0.07, "energy_above_hull_meV_per_atom": 160, "cohesive_energy_eV_per_atom": 4.69, "band_gap_eV": 4.32, "gap_is_direct": false, "least_direct_gap_eV": 4.43, "density_g_per_cm3": 1.46, "volume_Å3_per_atom": 9.78, "magnetic_order": "none", "covalent_groups_of_non_metals_per_formula_unit": {"C11H12Cl2": 1}, "dimensions_of_bonding": 0, "is_polar": false, "nearest_neighbours_Å": {"C–H": 1.08, "C–C": 1.39, "C–Cl": 1.76}, "neighbours": {"C1, C2, C4, C8 and C9": "1 H at 1.08 Å and 2 C at 1.39 to 1.40 Å (C–C–C 120 to 121°)", "C3": "2 C at 1.50 and 1.51 Å (61° apart) and 2 Cl at 1.76 and 1.77 Å", "C5": "3 C (2 at 1.40 and 1 at 1.49 Å)", "C6": "1 H at 1.09 Å and 3 C (1 at 1.49, 1 at 1.50 and 1 at 1.53 Å)", "C7": "4 C (3 at 1.51 and 1 at 1.53 Å)", "C10 and C11": "3 H at 1.09 to 1.10 Å and 1 C at 1.51 Å", "H1, H2, H3, H4, H5, H6, H7, H8, H9, H10, H11 and H12": "1 C at 1.08 to 1.10 Å", "Cl1 and Cl2": "1 C at 1.76 to 1.77 Å"}, "lowest_mixture_of_other_formulas": [{"formula": "CH4", "space_group": "I-43m", "share_of_atoms": 0.5, "formation_energy_eV_per_atom": -0.258, "structure_is_from": "the Materials Project"}, {"formula": "C", "share_of_atoms": 0.34}, {"formula": "HCl", "space_group": "Cmc2_1", "share_of_atoms": 0.16, "formation_energy_eV_per_atom": -0.632, "structure_is_from": "the Materials Project"}], "energy_above_that_mixture_meV_per_atom": 160}, "structure": {"cell": {"a": 6.702, "b": 8.674, "c": 9.675, "alpha": 81.61, "beta": 70.27, "gamma": 67.43}, "sites": [["C", "2i", 0.0226, 0.3834, 0.2975], ["C", "2i", 0.0523, 0.2348, 0.2416], ["C", "2i", 0.152, 0.8406, 0.2084], ["C", "2i", 0.1968, 0.3993, 0.3347], ["C", "2i", 0.2576, 0.0999, 0.2214], ["C", "2i", 0.2966, 0.9455, 0.1504], ["C", "2i", 0.3961, 0.7681, 0.2086], ["C", "2i", 0.401, 0.2652, 0.3162], ["C", "2i", 0.4315, 0.1165, 0.2594], ["C", "2i", 0.4328, 0.3643, 0.9008], ["C", "2i", 0.4386, 0.7435, 0.3554], ["H", "2i", 0.0835, 0.7774, 0.7877], ["H", "2i", 0.1367, 0.5123, 0.6883], ["H", "2i", 0.1714, 0.5157, 0.3788], ["H", "2i", 0.2619, 0.3681, 0.916], ["H", "2i", 0.3144, 0.8393, 0.4336], ["H", "2i", 0.3464, 0.9543, 0.031], ["H", "2i", 0.3931, 0.2552, 0.6593], ["H", "2i", 0.408, 0.987, 0.7561], ["H", "2i", 0.4336, 0.6221, 0.4034], ["H", "2i", 0.4399, 0.4872, 0.8605], ["H", "2i", 0.4603, 0.3412, 1.0078], ["H", "2i", 0.4626, 0.7248, 0.6537], ["Cl", "2i", 0.0676, 0.1121, 0.6233], ["Cl", "2i", 0.0688, 0.7704, 0.0812]], "relaxed_in": "r²SCAN+rVV10", "before_relaxation": {"source": "a measured one from the Crystallography Open Database", "space_group": "P-1", "cell": {"a": 6.774, "b": 8.811, "c": 9.824, "alpha": 82.15, "beta": 70.53, "gamma": 67.67}, "sites": [["C", "2i", 0.0246, 0.3765, 0.2969], ["C", "2i", 0.0548, 0.229, 0.2418], ["C", "2i", 0.1529, 0.8401, 0.2093], ["C", "2i", 0.1965, 0.3932, 0.334], ["C", "2i", 0.2577, 0.0968, 0.2224], ["C", "2i", 0.2971, 0.9436, 0.1518], ["C", "2i", 0.3939, 0.7695, 0.2095], ["C", "2i", 0.3984, 0.2624, 0.3156], ["C", "2i", 0.4289, 0.115, 0.26], ["C", "2i", 0.4345, 0.3622, 0.9004], ["C", "2i", 0.4374, 0.7449, 0.3557], ["H", "2i", 0.061, 0.773, 0.791], ["H", "2i", 0.121, 0.529, 0.689], ["H", "2i", 0.166, 0.492, 0.368], ["H", "2i", 0.302, 0.36, 0.912], ["H", "2i", 0.322, 0.826, 0.424], ["H", "2i", 0.346, 0.949, 0.053], ["H", "2i", 0.421, 0.256, 0.656], ["H", "2i", 0.426, 0.969, 0.765], ["H", "2i", 0.429, 0.658, 0.394], ["H", "2i", 0.435, 0.449, 0.869], ["H", "2i", 0.456, 0.33, 0.996], ["H", "2i", 0.487, 0.727, 0.659], ["Cl", "2i", 0.0626, 0.113, 0.626], ["Cl", "2i", 0.0703, 0.7699, 0.0847]]}}, "measured": ["Measured at 123 K: a = 6.774 Å, b = 8.811 Å, c = 9.824 Å, α = 82.15°, β = 70.53° and γ = 67.67° (Acta Chemica Scandinavica, 1992; COD 1559086). The relaxed volume is 4.4% smaller. In the measured cell, the relaxed fractional coordinates put every atom but H within 0.06 Å of its measured place, and every H within 0.35 Å. A measured place of H is often rough, above all where it was found with X-rays, which hardly see H and put it too near the atom that it is bonded to."], "notes_on_the_results": {"notes": ["DFT reaches this structure both by itself and after a learned potential has taken the relaxation's first steps. No distortion of lower symmetry was looked for, except any that an order of spins or orbitals brings, so the crystal may be unstable against one.", "The strongest bonds, judged by their lengths, form separate C₁₁H₁₂Cl₂ groups, and the shortest contact between those is H–H at 2.22 Å. Between atoms other than H it is C–Cl at 3.49 Å.", "No moments survive from a start with parallel spins.", "The band gap is indirect, from the zone-boundary point k = (0.5, 0, 0) to a point near k = (0.14, 0.53, 0.02). The least direct gap lies at a point near k = (−0.16, 0.25, 0.12). Here k is in the reciprocal axes of the conventional cell."]}, "run_times": {"relaxation_and_ground_state": ["The learned potential PET-MAD, first guess at the structure, which DFT may not use (50 atoms): 33 s on 4 vCPUs (AMD EPYC).", "r²SCAN+rVV10 single point, 2 runs (50 atoms, 24 k-points, spin-polarised): 12 to 15 s each on 16 vCPUs (AMD EPYC).", "r²SCAN+rVV10 relaxation, 3 runs (50 atoms): from 13 s (12 k-points, 10 steps) to 24 s (24 k-points, 13 steps) on 16 vCPUs (AMD EPYC), summing to 58 s.", "r²SCAN+rVV10 single point with band energies, 3 runs (50 atoms, 24 k-points): from 11 s (bands at 30 k-points) to 21 s (bands at 94 k-points) on 16 vCPUs, summing to 44 s.", "Together these used 37 vCPU-minutes."]}}